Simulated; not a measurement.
{"formula": "Sc2Zn3Ga4", "space_group": "Cmce", "property": "optical response and colour of a metal", "method": {"name": "r²SCAN", "program": "dft", "known_error": "In our tests on 21 metals, its reflectance near 633 nm missed the measured one by 4 percentage points in the median, but by 19 to 28 in copper, TiN and AuAl₂, and in an earlier test by 38 in VN."}, "notes": ["The spectrum is that of independent particles, without local fields or spin–orbit coupling. The free electrons' damping isn't calculated, but taken as 0.1 eV. The transitions between bands are smeared by 0.1 eV, and their lifetimes, which would smooth peaks and dips, are left out.", "A reflectance is a flat surface's at normal incidence, and the colour is that of its mirror reflection in daylight. They and ε are means over polarisations. The film is free-standing and has that mean ε, and the sunlight is AM1.5G. The sphere is far smaller than the wavelength, and a value for a range is a mean over photon energy.", "The lowest plasmon is taken as the first energy at which ε₁ rises through zero with an ε₂ under 2, or under 5 if that zero is sharp. The strongest peak of energy loss can lie far higher. Over 8 eV ε₁ often grazes zero, so the plasmon can be many eV wide, and another zero could have counted. Its energy hasn't been tested against measurement."], "values": {"unscreened_plasma_energy_of_free_electrons_eV": 4.02, "least_unscreened_plasma_energy_over_polarisations_eV": 3.52, "polarisation_of_plasmon_and_onset": "along a", "lowest_plasmon_eV": 14.13, "interband_onset_eV": null, "reflectance_percent": {"450 nm": 58, "550 nm": 60, "633 nm": 62, "650 nm": 63}, "permittivity_at_633_nm": {"ε1": -5.7, "ε2": 27}, "interband_ε2": {"0.5 eV": 91, "0.75 eV": 57, "1 eV": 45, "1.25 eV": 44, "1.5 eV": 37, "2 eV": 26, "3 eV": 18, "5 eV": 8.7}, "plasmonic_quality_−ε1/ε2_at_633_nm": 0.21, "colour_CIELAB": {"L*": 82, "a*": 1, "b*": 2, "C*": 3}, "sunlight_absorbed_by_an_opaque_piece_percent": 36, "daylight_through_a_10_nm_film_percent": 18, "width_of_hyperbolic_range_eV": 0.0, "absorption_of_a_small_sphere_in_water_um2_per_um3": {"400 to 700 nm": 12, "700 to 1350 nm": 3.7}, "mean_interband_ε2_from_800_to_2500_nm": 51}, "structure": {"cell": {"a": 5.525, "b": 14.787, "c": 7.368}, "sites": [["Sc", "8f", 0, 0.1017, 0.3968], ["Zn", "4a", 0, 0, 0], ["Zn", "8e", 0.25, 0.263, 0.25], ["Ga", "8e", 0.25, 0.4362, 0.25], ["Ga", "8f", 0, 0.1709, 0.0191]], "relaxed_in": "r²SCAN", "starting_structure": "a calculated one from the Alexandria database"}, "ground_state": {"method": "r²SCAN", "program": "dft", "energy_above_hull_meV_per_atom": 72, "magnetic_order": "none"}, "notes_on_the_results": {"notes": ["The free electrons' plasma energy is 4.02 eV (4.3 along a, 3.5 along b and 4.2 along c). The plasmon is given for light polarised along a, where the crystal conducts best. With the transitions between bands, the lowest plasmon lies at 14.13 eV, where that polarisation's ε₁ rises through zero and ε₂, with the free electrons' part, is 0.27.", "For light polarised along a, the ε₂ of the transitions between bands is already over 1 at 0.3 eV, the lowest energy that is looked at, so no onset is given. A clear window, in which it stays under 1 just above the plasmon, is looked for only where the plasmon lies under 5 eV.", "At 633 nm, depending on the polarisation, it reflects 62% along a, 62% along b and 64% along c, a contrast of 2 points.", "The absorption of a small sphere of it in water has no strong, clear peak between 0.5 and 5 eV, but rises to 49 μm² per μm³ by 5 eV. The sphere's plasmon needs ε₁ near −3.5 and a small ε₂.", "From 0.99 eV to 1.09 eV, ε₁ is negative for one polarisation and positive for another. But to count as hyperbolic it has to be larger in size than ε₂ in both, and no such range is 0.05 eV wide. Within that stretch it comes nearest at 1.04 eV, where ε is −2.5 + 50i along a, 0.54 + 45i along b and −4.9 + 45i along c."]}, "run_times": {"this_property": ["r²SCAN single point with independent-particle optics (18 atoms, 216 k-points, 108-point k-mesh for the optics, 222 bands, k·p interpolation between the k-points): 65 s on 16 vCPUs (Intel Xeon)."]}}